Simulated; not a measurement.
{"formula": "MgAu8Ga2", "space_group": "P-1", "property": "plasma frequency and Fermi velocity", "method": {"name": "r²SCAN", "program": "The DFT code and BoltzTraP2 26.3.1", "known_error": "In our tests on 28 metals, its plasma frequencies missed the measured ones by 13% in the median and were mostly too high, most of all in the magnets Fe and FeSn, at 1.7 and 2.6 times the measured."}, "notes": ["BoltzTraP2 interpolated the bands from 1562 irreducible k-points. The sums over the Fermi surface are at 300 K, without spin–orbit coupling. The plasma frequency is Drude's, unscreened. All electrons are taken to have one mean free path λ, which isn't calculated. Correlations that make electrons heavier are left out."], "structure": {"cell": {"a": 4.847, "b": 6.128, "c": 7.423, "alpha": 108.75, "beta": 105.43, "gamma": 99.1}, "sites": [["Mg", "1a", 0, 0, 0], ["Au", "2i", 0.1838, 0.9658, 0.3803], ["Au", "2i", 0.2114, 0.4461, 0.339], ["Au", "2i", 0.2939, 0.6514, 0.0453], ["Au", "2i", 0.3737, 0.8595, 0.761], ["Ga", "2i", 0.267, 0.3772, 0.684]], "relaxed_in": "r²SCAN", "starting_structure": "a calculated one from the Alexandria database"}, "values": {"plasma_frequency_eV": 5.66, "rms_fermi_velocity_1e5_m_per_s": 9.96, "resistivity_times_mean_free_path_1e-16_ohm_m2": 16.1, "lowest_plasma_frequency_eV": 5.25, "highest_plasma_frequency_eV": 5.93, "resistivity_times_mean_free_path_along_best_axis_1e-16_ohm_m2": 14.8, "resistivity_times_mean_free_path_along_worst_axis_1e-16_ohm_m2": 18.4}, "ground_state": {"method": "r²SCAN", "program": "dft", "energy_above_hull_meV_per_atom": 19, "magnetic_order": "none"}, "notes_on_the_results": {"notes": ["The plasma frequency is 5.93 eV at 6° from [110], 5.77 at 10° from [1−10] and 5.25 at 5° from the normal to the ab plane, with a root mean square of 5.66. On their own k-mesh, these sums have 0.22 states per eV and atom at the Fermi level.", "The resistivity times λ is 14.8 × 10⁻¹⁶ Ω m² at 25° from [110], 15.6 at 12° from [1−10] and 18.4 at 11° from the normal to the ab plane, with a harmonic mean of 16.1."]}, "run_times": {"this_property": ["r²SCAN single point with band energies, 6 runs (11 atoms, 240 k-points): from 19 s (bands at 212 k-points) to 33 s (bands at 781 k-points) on 16 vCPUs (AMD EPYC), summing to 2.9 min.", "BoltzTraP2, band interpolation and Boltzmann transport, 3 runs (11 atoms, 5 bands): from 12 s (212 irreducible k-points) to 16 s (1,562 irreducible k-points) on 4 vCPUs, summing to 40 s.", "Together these used 49 vCPU-minutes."]}}